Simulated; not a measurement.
{"material": "amorphous Al₇₇Si₁₃Ca₁₀ oxide", "family": "silicate glasses and oxynitrides", "design": {"base": "Al", "second": "Si", "second_percent": 13, "third": "Ca", "third_percent": 10, "fourth": null, "fourth_percent": 0, "nitrogen": 0}, "nominal_atomic_percent": {"Al": 30.62, "Ca": 3.98, "O": 60.24, "Si": 5.17}, "method": "One cell of this glass, which learned potentials quenched from the melt and DFT then relaxed. One cell's values scatter about the glass's. Springs kept the hot anions from pairing. So fast a quench leaves more disorder than a real glass has, and the composition may really crystallise or unmix. VASP then calculated the cells in r²SCAN+rVV10 at one k-point, without spin. A cell counts as relaxed if no force is over 0.15 eV/Å. A learned potential proposes how the ions follow a strain or a field, and directions in which it slides are pinned. That can leave one cell's modulus a fifth too high. The moduli are Voigt's averages, an upper bound. Neighbours are counted within 1.32 times the cation's usual distance to its three nearest anions, and their means are over the cations. The mean bond length averages each kind of bond's median. The formation energy is from the elements' crystals and molecules, whose runs had their own cutoff and k-meshes, with no correction. The electrons' responses are plain r²SCAN's. The spectrum is of independent electrons on a finer mesh, with the empty bands raised by HSE06's shift. Tauc's line is fitted where α is 30,000 to 200,000 per cm, and no gap is given where it ends well below the cells' lowest transitions. The index is at 633 nm, from ε∞ in a finite field, with that spectrum's dispersion.", "check_against_measurements": {"summary": "Against measurements on dense films and bulk glasses of oxides and oxynitrides, this method's mean error, and its root-mean-square error in a change, were: density 1% low and 5% (45 cases); Young's modulus 18% low and 21% (29 cases); index 1% high and 3% (34 cases); dielectric constant κ 3% low and 37% (76 cases); Tauc gap 13% low and 23% (31 cases, and 1 with no value). Over amorphous materials of all sorts, they were 1% high and 2% for 50 bond lengths, and 1% high and 13% for 53 coordination numbers. No formation energy or thermal conductivity was compared.", "properties": {"density": {"bar": "met", "least_change_taken_as_resolved": "12%"}, "Young's modulus": {"bar": "missed, with an error in a change of 21% (23% among films), against a bar of 11% and 64% for predicting no change", "least_change_taken_as_resolved": "26%"}, "refractive index": {"bar": "missed, with an error in a change of 4.1% among films, against a bar of 3.5% and 19% for predicting no change", "least_change_taken_as_resolved": "7%"}, "dielectric constant κ": {"bar": "missed, with an error in a change of 37% (45% among films), against a bar of 15% and 90% for predicting no change", "least_change_taken_as_resolved": "45%"}, "Tauc gap": {"bar": "missed, with an error in a change of 23%, against a bar of 9% and 39% for predicting no change", "least_change_taken_as_resolved": "26%"}, "mean bond length": {"bar": "missed, with an error in a change of 2.7% among films, against a bar of 2% and 22% for predicting no change", "least_change_taken_as_resolved": "4%"}, "mean coordination number": {"bar": "missed, with an error in a change of 13% (15% among films), against a bar of 10% and 69% for predicting no change", "least_change_taken_as_resolved": "17%"}}}, "atoms_in_the_cell": {"Al": 30, "Ca": 4, "O": 59, "Si": 5}, "density_g_per_cm3": 3.163, "youngs_modulus_gpa": 148.419, "mean_coordination": 4.846, "mean_bond_length_angstrom": 1.884, "formation_energy_ev_per_atom": -3.218, "static_dielectric_constant": 8.821, "refractive_index": 1.679, "tauc_gap_ev": 5.857, "bulk_modulus_gpa": 113.146, "shear_modulus_gpa": 57.914, "electronic_dielectric_constant": 2.779, "hse06_gap_between_levels_at_gamma_ev": 5.564, "failures": [], "structure_from_the_learned_potential": {"cubic_cell_side_angstrom": 10.256, "positions_angstrom": {"Al": [[7.932, 0.942, 2.389], [8.31, 6.381, 4.464], [5.083, 1.236, 3.505], [5.968, 5.194, 6.614], [6.351, 3.231, 8.338], [9.909, 8.744, 2.83], [2.088, 2.248, 4.216], [2.087, 7.217, 2.996], [7.7, 3.989, 2.413], [4.3, 3.595, 2.122], [5.965, 8.911, 3.986], [3.475, 7.138, 8.234], [7.454, 0.18, 9.436], [8.661, 5.153, 7.008], [3.932, 6.599, 5.561], [4.111, 6.539, 0.887], [1.418, 4.596, 7.572], [4.557, 3.189, 5.374], [0.332, 0.491, 6.112], [5.589, 6.083, 3.49], [0.739, 1.09, 1.907], [1.043, 5.138, 4.358], [5.836, 1.988, 0.529], [3.484, 4.026, 9.668], [9.554, 6.356, 1.442], [10.186, 3.033, 6.221], [0.879, 4.096, 1.754], [7.656, 2.318, 5.008], [3.598, 9.642, 5.884], [2.379, 1.73, 7.45]], "Ca": [[7.102, 7.242, 8.602], [0.93, 7.773, 5.956], [3.367, 9.97, 1.237], [9.537, 2.372, 9.371]], "O": [[10.045, 8.22, 1.118], [8.889, 7.376, 3.139], [7.408, 6.112, 6.014], [3.115, 0.93, 8.812], [6.544, 0.156, 3.115], [1.998, 10.243, 6.295], [0.959, 5.936, 2.473], [9.265, 4.593, 1.86], [7.495, 1.371, 0.766], [7.447, 9.403, 7.835], [3.17, 7.74, 1.753], [5.379, 3.521, 6.919], [4.745, 6.309, 7.255], [9.87, 5.915, 5.164], [3.162, 7.957, 6.453], [4.775, 10.163, 7.055], [3.859, 2.878, 3.7], [4.629, 1.56, 1.766], [0.306, 5.855, 10.181], [7.946, 6.544, 0.692], [9.985, 4.158, 7.8], [1.66, 6.319, 7.884], [0.724, 8.327, 9.015], [6.137, 3.494, 1.705], [1.127, 8.494, 3.708], [5.09, 3.219, 9.62], [0.379, 2.547, 1.052], [8.121, 2.471, 3.294], [5.58, 7.123, 0.177], [5.506, 0.432, 9.647], [7.193, 5.298, 3.532], [2.09, 1.004, 2.962], [5.926, 2.203, 4.773], [6.277, 7.717, 2.578], [1.317, 3.678, 3.425], [9.315, 0.071, 9.577], [0.411, 1.823, 4.96], [8.21, 0.952, 5.908], [4.418, 9.983, 4.306], [5.025, 7.437, 4.518], [2.481, 3.475, 8.331], [4.487, 5.44, 2.27], [7.152, 4.831, 8.069], [2.443, 6.291, 4.544], [9.63, 9.282, 6.231], [2.841, 3.815, 1.042], [7.255, 8.783, 5.198], [1.267, 10.221, 0.625], [3.495, 5.842, 9.619], [3.838, 8.658, 9.067], [7.434, 1.936, 8.62], [4.888, 5.037, 5.045], [3.088, 2.249, 5.873], [9.524, 0.195, 2.581], [9.284, 6.667, 7.905], [7.321, 8.994, 0.307], [1.329, 4.19, 5.892], [8.527, 3.602, 5.865], [0.528, 1.745, 7.432]], "Si": [[6.845, 7.668, 1.046], [8.004, 9.652, 6.331], [0.138, 9.312, 10.178], [0.326, 6.757, 8.873], [4.348, 10.155, 8.601]]}}, "structure_relaxed_by_dft": {"cubic_cell_side_angstrom": 10.255, "positions_angstrom": {"Al": [[7.932, 0.943, 2.396], [8.311, 6.363, 4.458], [5.075, 1.235, 3.505], [5.967, 5.196, 6.606], [6.346, 3.237, 8.338], [9.899, 8.735, 2.83], [2.09, 2.251, 4.223], [2.085, 7.218, 2.992], [7.7, 3.987, 2.408], [4.294, 3.595, 2.119], [5.962, 8.909, 3.984], [3.472, 7.137, 8.23], [7.455, 0.189, 9.443], [8.658, 5.155, 7.007], [3.928, 6.598, 5.556], [4.11, 6.541, 0.881], [1.426, 4.591, 7.567], [4.552, 3.191, 5.372], [0.336, 0.492, 6.121], [5.586, 6.084, 3.484], [0.744, 1.084, 1.915], [1.048, 5.136, 4.359], [5.839, 1.993, 0.529], [3.479, 4.023, 9.667], [9.56, 6.349, 1.44], [10.183, 3.033, 6.218], [0.891, 4.088, 1.752], [7.647, 2.327, 5.009], [3.596, 9.639, 5.883], [2.381, 1.725, 7.456]], "Ca": [[7.104, 7.253, 8.593], [0.925, 7.776, 5.959], [3.377, 9.968, 1.235], [9.536, 2.385, 9.378]], "O": [[10.042, 8.216, 1.117], [8.889, 7.359, 3.134], [7.408, 6.111, 6.007], [3.116, 0.929, 8.821], [6.544, 0.157, 3.121], [2.0, 10.243, 6.313], [0.961, 5.933, 2.467], [9.267, 4.582, 1.856], [7.495, 1.371, 0.774], [7.447, 9.414, 7.845], [3.169, 7.738, 1.749], [5.382, 3.521, 6.915], [4.73, 6.297, 7.244], [9.871, 5.906, 5.163], [3.163, 7.958, 6.452], [4.771, 10.164, 7.054], [3.855, 2.883, 3.698], [4.63, 1.563, 1.768], [0.316, 5.855, 10.179], [7.957, 6.54, 0.681], [9.986, 4.164, 7.794], [1.66, 6.318, 7.875], [0.722, 8.33, 9.007], [6.136, 3.497, 1.701], [1.119, 8.489, 3.707], [5.082, 3.215, 9.617], [0.391, 2.537, 1.052], [8.119, 2.474, 3.298], [5.586, 7.106, 0.173], [5.511, 0.433, 9.651], [7.188, 5.294, 3.526], [2.097, 1.005, 2.969], [5.922, 2.208, 4.767], [6.276, 7.717, 2.574], [1.32, 3.678, 3.424], [9.318, 0.08, 9.583], [0.412, 1.819, 4.963], [8.2, 0.964, 5.912], [4.415, 9.981, 4.309], [5.023, 7.437, 4.513], [2.487, 3.469, 8.328], [4.484, 5.44, 2.263], [7.148, 4.835, 8.065], [2.44, 6.296, 4.542], [9.623, 9.288, 6.235], [2.831, 3.817, 1.045], [7.24, 8.789, 5.21], [1.275, 10.206, 0.643], [3.494, 5.838, 9.614], [3.838, 8.653, 9.07], [7.431, 1.944, 8.63], [4.887, 5.035, 5.037], [3.09, 2.251, 5.877], [9.52, 0.189, 2.575], [9.286, 6.669, 7.896], [7.313, 8.994, 0.305], [1.334, 4.183, 5.887], [8.523, 3.607, 5.865], [0.529, 1.752, 7.433]], "Si": [[6.85, 7.66, 1.04], [7.997, 9.662, 6.337], [0.141, 9.313, 10.179], [0.33, 6.756, 8.866], [4.352, 10.153, 8.606]]}}, "run_times": ["melt and quench on the learned potential PET-MAD-S 1.6 (with VASP's single points, to correct its pressure), 6 runs (98 atoms): 3,658 to 6,635 s each on 4 vCPUs (AMD EPYC, Intel Xeon).", "r²SCAN+rVV10 relaxation in VASP, 6 runs (98 atoms): 206 to 706 s each on 16 vCPUs (AMD EPYC, Intel Xeon).", "r²SCAN response to a field in VASP, 4 runs (98 atoms): 479 to 1,136 s each on 16 vCPUs (AMD EPYC, Intel Xeon).", "r²SCAN+rVV10 force constants in VASP, 4 runs (98 atoms): 457 to 697 s each on 16 vCPUs (AMD EPYC, Intel Xeon).", "r²SCAN+rVV10 elastic constants in VASP, 6 runs (98 atoms): 674 to 1,186 s each on 16 vCPUs (AMD EPYC, Intel Xeon).", "HSE06 levels in VASP, 4 runs (98 atoms): 121 to 201 s each on 16 vCPUs (AMD EPYC, Intel Xeon).", "r²SCAN optical spectrum in VASP, 4 runs (98 atoms): 342 to 525 s each on 16 vCPUs (AMD EPYC, Intel Xeon)."]}